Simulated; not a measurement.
{"formula": "AgInW2O8", "space_group": "P2/c", "property": "point defect", "of": {"defect": "Ag vacancy"}, "method": {"name": "HSE06 supercell at one k-point, with the atoms held where r²SCAN left them after a search in PBEsol, and corrected for its size", "program": "VASP 6.6.1, with our DFT code for the band gap and the permittivities, and pydefect 0.10.1 for the correction", "known_error": "This sort of defect wasn't checked systematically, but donors' levels deeper than 0.1 eV were 0.3 eV from measured ones on average, and anion vacancies' 0.5 eV; it binds localised holes less deeply than our study in r²SCAN, by up to 2 eV in the widest gaps."}, "notes": ["Charges from +1 to −1 were calculated, in a supercell of 96 atoms whose images lie 11.6 Å apart. There, at one mean-value k-point, away from Γ, VASP relaxed eight defect structures with PBEsol, and then, with r²SCAN, the best at each charge that the defect held. A relaxation stops, often at its first step in the second functional, once it is predicted to gain under 4 meV more in the first or 8 meV in the second, and that gain is counted. One that runs out of steps may have up to 50 meV left. The size correction (after Kumagai and Oba) uses a static permittivity of 11.0 to 17.4 by axis.", "In such a compound of W, HSE06's gap may be too wide as well as too narrow, and the levels' depths err with it.", "The remaining notes are on the crystal's structure and ground state.", "r²SCAN puts Cu's and Ag's filled d levels too high, so such a compound's gap is typically 0.8 to 1.5 eV too narrow, and can close."], "caution": "Some of these results are doubtful; see the notes after them.", "structure": {"cell": {"a": 10.271, "b": 5.84, "c": 5.039, "beta": 90.84}, "sites": [["Ag", "2e", 0, 0.186, 0.25], ["In", "2f", 0.5, 0.1858, 0.25], ["W", "4g", 0.2597, 0.3223, 0.7549], ["O", "4g", 0.1476, 0.1319, 0.6197], ["O", "4g", 0.1714, 0.4051, 0.0622], ["O", "4g", 0.369, 0.3961, 0.4514], ["O", "4g", 0.3847, 0.1234, 0.8963]], "relaxed_in": "r²SCAN", "starting_structure": "a calculated one from the Materials Project"}, "values": {"host_band_gap_eV": 3.52, "stable_charges": [0, -1], "further_charges_may_be_stable": true, "transition_levels": [{"charges": "0/-1", "above_valence_band_eV": null, "below_conduction_band_eV": null}]}, "ground_state": {"method": "r²SCAN", "program": "our DFT code", "energy_above_hull_meV_per_atom": 0, "magnetic_order": "none"}, "notes_on_the_results": {"notes": ["VASP then ran HSE06 on two of the defect's structures and on the perfect cell, with the atoms held. Those are the states that were stable in r²SCAN or might become so, and the hybrid hasn't tested any other charge. The valence-band top is the perfect cell's highest level, moved by r²SCAN's step from its k-point to the true top, and the gap of 3.5 eV is HSE06's by our DFT code. These values leave out spin–orbit coupling, which narrows the ground state's gap by 0.08 eV.", "As the Fermi level rises through the gap, the defect's charge goes from 0 to −1. (0/−1) isn't settled: at a charge of 0, the study in r²SCAN, with self-interaction taken out, traps its hole, and the hybrid binds it less than that study does, and by under 0.6 eV if at all, on a structure from that study. It isn't known whether the defect can turn positive.", "Counting from the valence-band top, the study from r²SCAN's energies, in the same gap, has (0/−1) at 0.74 eV. That study's energy at a charge of 0 isn't plain r²SCAN's, whose self-interaction tends to spread a carrier. The trapped hole's energy is taken from its orbital, as calculated in the same structure without that carrier.", "At a charge of −1, its 6 nearest O (at first 2.38 to 2.49 Å away) move about 0.05 Å outwards.", "With self-interaction taken out, the study in r²SCAN traps a hole 0.74 eV from the valence-band top, at a charge of 0. Methods can differ by half an eV or more on such a carrier, even on one structure.", "These further numbers aren't settled. A state at a charge of 0 isn't counted, since a carrier is bound less than in r²SCAN with its self-interaction taken out. If it is counted, then by HSE06's own states, at 0 and −1, (0/−1) lies 0.40 eV above the valence-band top.", "No starting structure put a second hole into the first one's distortion, so a state with two may lie lower than any here, which would deepen its level or add one.", "Another form of this crystal is 3 meV per atom lower, so this one may be unstable to a distortion that this supercell can't hold."]}, "run_times": {"this_property": ["Our DFT code, r²SCAN single point (24 atoms, 36 k-points): 15 s on 4 vCPUs (AMD EPYC).", "Our DFT code, HSE06 single point with band energies (24 atoms, 36 k-points, bands at 6 k-points): 3.8 min on 16 vCPUs (AMD EPYC).", "Our DFT code, r²SCAN single point with band energies (24 atoms, 64 k-points, bands at 4 k-points): 21 s on 4 vCPUs (AMD EPYC).", "Our DFT code, r²SCAN DFPT Γ-point phonons, permittivity and Born charges with their ground state (24 atoms, 48 k-points, further k-points of its own for the field's response): 87 s on 16 vCPUs (AMD EPYC).", "pydefect, finite-size charge corrections, 15 runs: 2 to 4 s each on 4 vCPUs, summing to 44 s.", "Its runs, timed or not, include those on the perfect crystal, and the semilocal search for the defect's structures."]}}